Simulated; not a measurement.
{"formula": "PtAuTe4", "space_group": "C2/m", "property": "orbital make-up of the electronic states", "method": {"name": "r²SCAN+rVV10, with Löwdin's projections of the states", "program": "our DFT code", "known_error": "In our tests on 61 crystals, our DFT code and VASP agreed within 0.05 eV on a centre and 1 point on a share nine times in ten, but another choice of orbitals often changes a share by 10 to 60% of itself, and typically moves a centre by 0.1 eV, or by 0.3 for an early metal's d and 0.7 for a metal's p."}, "notes": ["Our DFT code projects the states on free atoms' orbitals, made orthogonal by Löwdin's method, and our own script averages over energy, so counts and shares are approximate.", "A shell's centre is the mean energy of the middle 80% of its filled states, over all its element's atoms, and its marks are the means around their 10% and 90% points. Its count includes its share of the bonds, so a formally empty shell has one too.", "Energies are from the Fermi level, and states are counted down to −12 eV, or −17 for Te 5s and Te 5p. A shell may have gaps between its marks, so its centre is a mean and needn't be a level. Weight in a distant band can pull a mark far out, and the centre too.", "Densities of states are of both spins, and are converged to about 5%, except beside narrow peaks and in dips. Those at the Fermi level are averaged over about 0.1 eV, so beside a steep edge they take in its tail.", "The rest of the states lies in shells that aren't named, such as most elements' outer s, or in no orbital, as between the atoms. Most metals' empty p shells aren't projected on, so their neighbours' counts and shares take in part of that weight.", "These states are calculated without spin–orbit coupling, which would split Au 5d, Pt 5d and Te 5p."], "values": {"filled_shells": {"Pt 5d": {"electrons_per_atom": 8.8, "centre_eV": -4.19, "lower_mark_eV": -5.9, "upper_mark_eV": -2.4}, "Au 5d": {"electrons_per_atom": 9.5, "centre_eV": -5.03, "lower_mark_eV": -6.2, "upper_mark_eV": -3.4}, "Te 5s": {"electrons_per_atom": 1.9, "centre_eV": -11.84, "lower_mark_eV": -13.3, "upper_mark_eV": -6.4}, "Te 5p": {"electrons_per_atom": 4.1, "centre_eV": -3.71, "lower_mark_eV": -6.5, "upper_mark_eV": -0.9}}, "states_at_the_fermi_level_per_eV_per_atom": 0.36, "mean_states_per_eV_per_atom_in_ranges_from_the_fermi_level": {"−1.5 to 0 eV": 0.42, "−0.3 to 0 eV": 0.35, "0 to 0.3 eV": 0.4, "0 to 1.5 eV": 0.52}, "shares_at_the_fermi_level_percent": {"Te 5p": 71, "Pt 5d": 10, "Au 5d": 8, "Te 5s": 4, "the rest": 7}, "states_at_the_fermi_level_per_eV_per_atom_of_its_element": {"Pt 5d": 0.22, "Au 5d": 0.17, "Te 5s": 0.022, "Te 5p": 0.38}}, "structure": {"cell": {"a": 12.623, "b": 4.083, "c": 7.145, "beta": 123.81}, "sites": [["Pt", "2a", 0, 0, 0], ["Au", "2d", 0, 0.5, 0.5], ["Te", "4i", 0.1455, 0, 0.8308], ["Te", "4i", 0.3725, 0, 0.709]], "relaxed_in": "r²SCAN+rVV10", "starting_structure": "a calculated one from the Alexandria database"}, "ground_state": {"method": "r²SCAN+rVV10", "program": "our DFT code", "energy_above_hull_meV_per_atom": 9, "magnetic_order": "none"}, "notes_on_the_results": {"notes": ["Within 1.5 eV of the Fermi level the density of states, per eV and atom and averaged over about 0.1 eV, is highest (0.61) at the lower end of that range. Within 1.5 eV of the Fermi level it is lowest (0.33) at −0.85 eV."]}, "run_times": {"this_property": ["Our DFT code, r²SCAN+rVV10 single point with density of states (6 atoms, 10×10×10 k-mesh, 19×19×19 k-mesh for the density of states): 58 s on 16 vCPUs (AMD EPYC)."]}}